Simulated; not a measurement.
{"formula": "HoBr3", "space_group": "C2/m", "property": "refractive index and optical absorption", "method": {"name": "r²SCAN+rVV10 by independent particles, moved to HSE06's gap, without excitons, local fields, phonons or spin–orbit coupling", "program": "our DFT code", "known_error": "We have no test with 4f electrons held in the core, and in our tests on 54 other crystals with direct gaps over 1.2 eV, it missed the refractive index measured below the gap by 3% on average."}, "notes": ["Local fields would lower the index and the absorption most for light polarised perpendicular to its layers. In our tests on four layered semiconductors, that index less the one within the layers was 0.2 to 0.6 too high, so a large birefringence may be half the real one, and a small one many times too small or of the wrong sign. The 4f electrons of Ho are held in the core, so every transition from or to them is missing, and the real crystal can absorb light below these onsets.", "The onsets rest on HSE06's gap, which is too narrow in such halides, and leave out excitons, which lower a real edge and so take back part of that error. In our tests on five, that gap lay from 1.5 eV under the measured edge of absorption to 0.3 above it.", "Coordinates of k are in the reciprocal axes of the conventional cell.", "The remaining notes are on the crystal's structure and ground state.", "Ho is calculated as trivalent, with its 4f electrons held in the core, so their moment and levels are left out. Its PAW file is pslibrary's, regenerated with an added f projector that was set by agreement with VASP.", "The gap in r²SCAN+rVV10 is usually too narrow, but the 4f levels that are left out, above all Pr's and Tb's, can really lie inside a wide gap, and make the real one narrower still."], "caution": "The crystal's structure or ground state is in some doubt; see the notes after the results.", "structure": {"cell": {"a": 7.021, "b": 12.133, "c": 6.768, "beta": 110.14}, "sites": [["Ho", "4g", 0, 0.1664, 0], ["Br", "4i", 0.2305, 0, 0.2526], ["Br", "8j", 0.244, 0.1741, 0.7531]], "relaxed_in": "r²SCAN+rVV10", "starting_structure": "a calculated one from the Alexandria database"}, "values": {"refractive_index_at_long_wavelengths": 1.87, "electronic_permittivity": 3.49, "refractive_index_at_589_nm": 1.91, "refractive_index_at_589_nm_by_polarisation": {"perpendicular to the ab plane": 1.89, "along a": 1.92, "along b": 1.92}, "birefringence_at_long_wavelengths": 0.028, "birefringence_at_589_nm": 0.032, "abbe_number": 28, "onset_of_direct_absorption_at_1_per_μm_eV": 5.28, "onset_above_band_gap_eV": 0.4, "onset_of_direct_absorption_at_10_per_μm_eV": 5.49, "direct_absorption_at_589_nm_per_μm": 0, "efficiency_of_an_ideal_solar_cell_0.5_μm_thick_by_direct_absorption_percent": 0.0}, "ground_state": {"method": "r²SCAN+rVV10", "program": "our DFT code", "energy_above_hull_meV_per_atom": 0, "magnetic_order_without_4f_moments": "none"}, "notes_on_the_results": {"notes": ["Every transition is moved up by 0.72 eV, which makes the least direct gap 4.92 eV, as in HSE06. The band gap in HSE06 is 4.88 eV, and without phonons nothing is absorbed between the two.", "The transition across r²SCAN+rVV10's least direct gap, at the zone-boundary point k = (0, 1, 0), is forbidden or nearly so: its Kane energy 2|p|²/m is under 0.01 eV. The first transition at that point whose mean Kane energy is 1 eV or more lies 0.62 eV higher.", "Direct absorption that is under 1 per μm, but can still matter in a thick piece, begins at the least direct gap of 4.92 eV.", "Some polarisation reaches 1 per μm at 5.21 eV, and at 5.29 eV all of them do, a spread of 0.08 eV. The first polarisation lies at 24° from c and the last at 47° from a, 87° apart.", "Up to 12 eV, the mean ε₂, smoothed by 0.1 eV, has peaks of 6.4 at 5.9 eV and 5.7 at 8.4 eV.", "The remaining notes are on the crystal's structure and ground state.", "Learned potentials relaxed some other structures of this formula and put them higher, and DFT didn't calculate them, so one may still be lower."]}, "run_times": {"this_property": ["Our DFT code, HSE06 single point with band energies (8 atoms, 3×3×3 k-mesh, bands at 5 k-points): 30 s on 16 vCPUs (AMD EPYC).", "Our DFT code, r²SCAN+rVV10 single point with independent-particle optics (8 atoms, 4×4×4 k-mesh, 89 bands, k·p interpolation between the k-points): 69 s on 4 vCPUs (Intel Xeon).", "Our DFT code, r²SCAN+rVV10 single point with independent-particle optics (8 atoms, 4×4×4 k-mesh, 1 k-point for the optics, 33 empty bands): 34 s on 4 vCPUs (Intel Xeon).", "Together these used 15 vCPU-minutes."]}}